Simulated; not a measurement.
{"formula": "BiSe2", "space_group": "C2/m", "property": "quasiparticle band gap", "method": {"name": "G₀W₀ from r²SCAN, without phonons or spin–orbit coupling, but for the values that name the coupling", "program": "dft", "known_error": "In our tests on nine simple compounds of Tl, Pb or Bi, G₀W₀ from r²SCAN was 0.3 eV too wide on average with spin–orbit coupling."}, "notes": ["For the gap with spin–orbit coupling, each band edge is moved as the coupling moves it in r²SCAN.", "The DFT code gives the quasiparticle levels, and our own scripts extrapolate them in plane waves and k-points and interpolate them onto a denser mesh of k-points.", "Coordinates of k are in the reciprocal axes of the conventional cell.", "The remaining notes are on the crystal's structure and ground state.", "The ground state's two gaps alone don't show whether spin–orbit coupling has inverted the bands."], "caution": "The crystal's structure or ground state is in some doubt; see the notes after the results.", "structure": {"cell": {"a": 11.213, "b": 4.103, "c": 8.035, "beta": 107.4}, "sites": [["Bi", "4i", 0.1013, 0, 0.3275], ["Se", "4i", 0.351, 0, 0.3911], ["Se", "4i", 0.3903, 0, 0.9299]], "relaxed_in": "r²SCAN+rVV10", "starting_structure": "a calculated one from the Alexandria database"}, "values": {"band_gap_eV": 1.12, "gap_type": "indirect, but nearly direct", "valence_top_at": "zone-boundary point k = (1, 0, −0.5)", "conduction_bottom_at": "near k = (0.85, 0, −0.34)", "least_direct_gap_eV": 1.18, "least_direct_gap_at": "near k = (0.89, 0, −0.39)", "numerical_error_eV": 0.11, "quasiparticle_weight_at_valence_top": 0.75, "quasiparticle_weight_at_conduction_bottom": 0.79, "gap_between_the_same_states_in_r²SCAN_eV": 0.81, "gap_between_the_same_states_with_bare_exchange_eV": 5.3, "band_gap_with_spin_orbit_eV": 0.62, "gap_type_with_spin_orbit": "direct", "conduction_bottom_with_spin_orbit_at": "zone-boundary point k = (1, 0, −0.5)", "least_direct_gap_with_spin_orbit_eV": 0.62}, "ground_state": {"method": "r²SCAN+rVV10", "program": "dft", "energy_above_hull_meV_per_atom": 37, "band_gap_eV": 0.78, "band_gap_with_spin_orbit_eV": 0.28, "magnetic_order": "none"}, "notes_on_the_results": {"notes": ["G₀W₀ starts from r²SCAN without rVV10, whose gap on this structure is 0.81 eV.", "At their nearest, the two edges' k-points lie 0.14 Å⁻¹ apart.", "On 30 k-points, with the screening and the empty bands cut off at 100 eV, G₀W₀'s gap is an unconverged 1.07 eV. Extrapolating the mesh, from 18 and 30 points, changes that by −0.04 eV. Extrapolating the basis, by runs with harder PAW files and cutoffs of up to 260 eV on a coarser mesh, and by a remainder that is fitted to higher cutoffs in small cells, changes it by +0.08 eV. An edge lies between the mesh's points, where the correction is interpolated. The numerical error is about ±0.11 eV, mostly from interpolating between the mesh's k-points.", "With the coupling, r²SCAN's least direct gap is 0.29 eV. Its bands are taken not to be inverted, since the states on the gap's two sides don't exchange their weights on the elements.", "The remaining notes are on the crystal's structure and ground state.", "The crystal's relaxation moved far from the starting structure.", "The crystal's relaxation began in space group P-1 with 6 atoms in the primitive cell, and ended within 0.03 Å of the higher symmetry of space group C2/m.", "Another structure of this formula, one from the Materials Project in space group C2/m too but with its atoms arranged differently, lies 22 meV per atom below the crystal."]}, "run_times": {"this_property": ["G₀W₀@r²SCAN quasiparticle energies with their ground state, 4 runs (6 atoms): from 10 s (4 k-points, 448 bands, 100 eV screening cutoff) to 30 s (4 k-points, 904 bands, 165 eV screening cutoff) on 4 vCPUs (AMD EPYC), summing to 69 s.", "G₀W₀@r²SCAN quasiparticle energies with their ground state, 2 runs (6 atoms): 12 s (30 k-points, 448 bands, 100 eV screening cutoff) and 27 s (4 k-points, 1,734 bands, 260 eV screening cutoff) on 16 vCPUs (AMD EPYC).", "r²SCAN+rVV10 single point with band energies, 2 runs (6 atoms, 160 k-points): 17 s (bands at 21 k-points) and 22 s (bands at 2 k-points) on 4 vCPUs (AMD EPYC).", "r²SCAN single point, 2 runs (6 atoms): 9 s (64 k-points) and 16 s (216 k-points) on 4 vCPUs (AMD EPYC).", "r²SCAN single point with band energies (6 atoms, 160 k-points, bands at 371 k-points): 13 s on 16 vCPUs (AMD EPYC).", "r²SCAN single point with band energies, 4 runs (6 atoms, 160 k-points): from 15 s (bands at 45 k-points) to 19 s (bands at 15 k-points) on 4 vCPUs (AMD EPYC), summing to 71 s.", "r²SCAN+SOC single point with band energies, 2 runs (6 atoms, 100 k-points): 9 s (bands at 9 k-points) and 13 s (with a search for the band edges over many further k-points) on 16 vCPUs (AMD EPYC).", "r²SCAN single point with band energies, 2 runs (6 atoms): 10 s (100 k-points, bands at 9 k-points) and 14 s (160 k-points, bands at 2 k-points) on 4 vCPUs (AMD EPYC).", "Together these used 35 vCPU-minutes."]}}